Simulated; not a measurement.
{"formula": "AlN", "space_group": "R3m", "property": "Seebeck coefficient against doping and temperature", "of": {"carriers": "holes"}, "method": {"name": "Boltzmann equation at a constant relaxation time, on HSE06's bands with spin–orbit coupling, as our own script fitted them to its levels and r²SCAN's", "program": "The DFT code and BoltzTraP2 26.3.1", "known_error": "In our only tests with gaps over 1 eV in r²SCAN, on three oxides and TiCoSb, whose gaps reach 2.2 eV, it fell short of all 14 measured coefficients, typically by a third. Our checks add no k-points between the lines that a note describes, so a value can occasionally be off by several times what they show, above all where many bands cross near an edge, as in a supercell."}, "notes": ["Each mass is that of one parabolic band with as many holes and the same conductivity or Seebeck coefficient.", "The values without an axis are for grains of all orientations side by side.", "While one sign of carrier conducts, the coefficient depends on how the relaxation time changes with energy, and not on its length. The second set of values has scattering in proportion to the density of states, which in doped crystals missed measurements by more, nearly always falling short, and sometimes had the wrong sign.", "Doping only moves the Fermi level in the static crystal's bands, which is crude at 10²¹ per cm³. Phonon drag and polarons are left out, and whether the crystal can be so doped or so heated isn't calculated.", "The remaining notes are on the crystal's structure and ground state.", "The gap in r²SCAN is typically 20 to 30% too narrow, by our tests."], "caution": "Some of these results are doubtful; see the notes after them.", "values": {"net_doping_per_cm3": [1e+18, 1e+19, 1e+20, 1e+21], "seebeck_coefficient_microvolt_per_K": {"300 K": [617, 420, 239, 118], "600 K": [758, 560, 366, 191], "900 K": [827, 629, 432, 243]}, "seebeck_coefficient_with_scattering_by_density_of_states_microvolt_per_K": {"300 K": [522, 325, 139, 51], "600 K": [653, 455, 263, 115], "900 K": [735, 537, 342, 170]}, "seebeck_coefficient_by_axis_microvolt_per_K": {"a": {"300 K": [694, 497, 312, 150], "600 K": [810, 611, 414, 222], "900 K": [null, null, null, null]}, "c": {"300 K": [587, 390, 206, 84], "600 K": [712, 514, 319, 149], "900 K": [780, 581, 385, 201]}}, "conductivity_over_relaxation_time_1e18_per_ohm_m_s": {"300 K": [0.017, 0.17, 1.6, 12], "600 K": [0.013, 0.13, 1.2, 11], "900 K": [0.011, 0.11, 1.1, 11]}, "conductivity_over_relaxation_time_by_axis_1e18_per_ohm_m_s": {"a": {"300 K": [0.0073, 0.073, 0.76, 9.1], "600 K": [0.0091, 0.091, 0.92, 9.7], "900 K": [null, null, null, null]}, "c": {"300 K": [0.038, 0.37, 3.2, 17], "600 K": [0.02, 0.2, 1.9, 14], "900 K": [0.014, 0.14, 1.4, 12]}}, "fermi_level_below_the_valence_band_top_eV": {"300 K": [-0.12, -0.06, 0.01, 0.1], "600 K": [-0.31, -0.19, -0.07, 0.07], "900 K": [-0.53, -0.35, -0.17, 0.02]}, "conductivity_mass_in_electron_masses": {"300 K": [1.6, 1.6, 1.8, 2.4], "600 K": [2.2, 2.2, 2.3, 2.5], "900 K": [2.5, 2.5, 2.5, 2.6]}, "seebeck_mass_in_electron_masses": {"300 K": [2.6, 2.6, 2.9, 4.4], "600 K": [3.9, 3.9, 4.0, 4.4], "900 K": [4.4, 4.4, 4.4, 4.6]}, "highest_power_factor_over_relaxation_time_1e10_W_per_m_K2_s": {"300 K": 17, "600 K": 41, "900 K": 64}, "doping_at_that_power_factor_per_cm3": {"300 K": 1e+21, "600 K": 1e+21, "900 K": 1e+21}, "seebeck_coefficient_at_that_power_factor_microvolt_per_K": {"300 K": 118, "600 K": 191, "900 K": 243}, "gap_of_these_bands_eV": 5.1}, "structure": {"cell": {"a": 3.096, "c": 37.681}, "sites": [["Al", "3a", 0, 0, 0], ["Al", "3a", 0, 0, 0.1332], ["Al", "3a", 0, 0, 0.2664], ["Al", "3a", 0, 0, 0.5329], ["Al", "3a", 0, 0, 0.733], ["N", "3a", 0, 0, 0.0828], ["N", "3a", 0, 0, 0.216], ["N", "3a", 0, 0, 0.4828], ["N", "3a", 0, 0, 0.6829], ["N", "3a", 0, 0, 0.9496]], "relaxed_in": "r²SCAN", "starting_structure": "a calculated one from the Open Quantum Materials Database"}, "ground_state": {"method": "r²SCAN", "program": "dft", "energy_above_hull_meV_per_atom": 16, "magnetic_order": "none"}, "notes_on_the_results": {"notes": ["The bands are r²SCAN's, corrected by a fit to HSE06's own levels at 58 k-points. Near the edges the fit misses a point that is left out of it by about 1 meV, on average.", "The bands have a gap of 5.10 eV, against a gap of 4.47 eV in r²SCAN with spin–orbit coupling.", "The sums count the calculated bands' states within 1.2 eV of the band edges, with BoltzTraP2's limit on the Fermi function's argument (fd._FD_XMAX) set to 60. For the second set, our script finds the mean squared velocity at each energy in bins of 0.005 meV, on up to eight randomly shifted k-meshes.", "BoltzTraP2 interpolated the bands from 1,567 k-points that symmetry leaves distinct, and misses further points near the edges by about 1 meV. The crystal's lattice planes lie up to 12.6 Å apart, so each k-point near a band edge was put on a line of 16 across the zone, at right angles to those planes. As a check, the sums were repeated with lines of half as many, and with a Fourier series that is smoother from one line to the next, each time with other random shifts. That changes the given tables of Seebeck coefficients and conductivities by 5% or less, with a coefficient's size taken as at least 86 μV/K and at most 500. Any that it changes by over 5%, or doesn't give, is null, as is an axis's coefficient wherever its conductivity is. So is any mass or power factor that rests on one, or itself changes by over 10%, or whose best doping isn't settled.", "The highest power factor is sought among the dopings of 10¹⁷ to 10²¹ per cm³ that give the coefficient the carriers' own sign, and leave the Fermi level within 0.5 eV of the gap. At 300, 600 and 900 K it is still rising at one of those limits.", "The remaining notes are on the crystal's structure and ground state.", "The crystal lies 16 meV per atom above another structure of this formula, a measured one (COD 9008860) in space group P6_3mc."]}, "run_times": {"this_property": ["r²SCAN+SOC single point with band energies, 3 runs (10 atoms, 121 k-points): from 5 s (bands at 40 k-points) to 17 s (bands at 68 k-points) on 16 vCPUs, summing to 37 s.", "r²SCAN+SOC single point with band energies (10 atoms, 121 k-points, bands at 10 k-points): 9 s on 4 vCPUs (AMD EPYC).", "Gaussian-process model of a hybrid's correction to the bands, 3 runs: 2 to 3 s each on 4 vCPUs (AMD EPYC), summing to 8 s.", "HSE06+SOC single point with band energies, 2 runs (10 atoms, 64 k-points, light settings): 43 s (bands at 28 k-points) and 1.8 min (bands at 20 k-points) on 16 vCPUs.", "r²SCAN+SOC single point with band energies, 6 runs (10 atoms, 121 k-points): from 13 s to 33 s (both of those: bands at 231 k-points) on 16 vCPUs (Intel Xeon), summing to 2.1 min.", "BoltzTraP2, band interpolation and Boltzmann transport, 3 runs (10 atoms, 28 bands): from 47 s (795 irreducible k-points) to 1.9 min (1,567 irreducible k-points) on 4 vCPUs (AMD EPYC), summing to 4.2 min.", "Together these used 1.7 vCPU-hours."]}}